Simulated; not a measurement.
{"formula": "Sc3RuIn3Si2", "space_group": "P-62m", "property": "optical response and colour of a metal", "method": {"name": "r²SCAN", "program": "dft", "known_error": "In our tests on 21 metals, its reflectance near 633 nm missed the measured one by 4 percentage points in the median, but by 19 to 28 in copper, TiN and AuAl₂, and in an earlier test by 38 in VN."}, "notes": ["The spectrum is that of independent particles, without local fields or spin–orbit coupling. The free electrons' damping isn't calculated, but taken as 0.1 eV. The transitions between bands are smeared by 0.1 eV, and their lifetimes, which would smooth peaks and dips, are left out.", "A reflectance is a flat surface's at normal incidence, and the colour is that of its mirror reflection in daylight. They and ε are means over polarisations. The film is free-standing and has that mean ε, and the sunlight is AM1.5G. The sphere is far smaller than the wavelength, and a value for a range is a mean over photon energy. The dip is the lowest clear local minimum from 390 to 750 nm, and its place is only rough.", "The lowest plasmon is taken as the first energy at which ε₁ rises through zero with an ε₂ under 2, or under 5 if that zero is sharp. The strongest peak of energy loss can lie far higher. Over 8 eV ε₁ often grazes zero, so the plasmon can be many eV wide, and another zero could have counted. Its energy hasn't been tested against measurement."], "structure": {"cell": {"a": 7.016, "c": 4.126}, "sites": [["Sc", "3f", 0.4055, 0, 0], ["Ru", "1a", 0, 0, 0], ["In", "3g", 0.7475, 0, 0.5], ["Si", "2d", "1/3", "2/3", 0.5]], "relaxed_in": "r²SCAN", "starting_structure": "a guess, made by putting other elements into a known structure and scaling its cell"}, "values": {"unscreened_plasma_energy_of_free_electrons_eV": 2.51, "least_unscreened_plasma_energy_over_polarisations_eV": 2.4, "polarisation_of_plasmon_and_onset": "along c", "lowest_plasmon_eV": 14.06, "interband_onset_eV": null, "reflectance_percent": {"450 nm": 51, "550 nm": 51, "633 nm": 46, "650 nm": 46}, "permittivity_at_633_nm": {"ε1": 12, "ε2": 17}, "dip_in_reflectance": {"wavelength_nm": 630, "reflectance_percent": 46}, "interband_ε2": {"0.5 eV": 12, "0.75 eV": 20, "1 eV": 30, "1.25 eV": 19, "1.5 eV": 20, "2 eV": 17, "3 eV": 22, "5 eV": 9.6}, "colour_CIELAB": {"L*": 76, "a*": -3, "b*": -2, "C*": 4}, "sunlight_absorbed_by_an_opaque_piece_percent": 50, "daylight_through_a_10_nm_film_percent": 20, "width_of_hyperbolic_range_eV": 0.0, "absorption_of_a_small_sphere_in_water_um2_per_um3": {"400 to 700 nm": 9.5, "700 to 1350 nm": 4.3}, "mean_interband_ε2_from_800_to_2500_nm": 21}, "ground_state": {"method": "r²SCAN", "program": "dft", "energy_above_hull_meV_per_atom": 153, "magnetic_order": "none"}, "notes_on_the_results": {"notes": ["The free electrons' plasma energy is 2.51 eV (2.4 across c and 2.7 along c). The plasmon is given for light polarised along c, where the crystal conducts best. That polarisation's ε₁ first rises through zero at 0.54 eV, but with an ε₂ of 14 that is too damped to count as a plasmon. The lowest zero that is sharp, or has little loss, is the plasmon at 14.06 eV.", "Up to 8 eV, the mean ε₂ of the transitions between bands has local peaks of 30 at 1.0 eV and 24 at 2.4 eV. For light polarised along c, the ε₂ of the transitions between bands is already over 1 at 0.3 eV, the lowest energy that is looked at, so no onset is given. A clear window, in which it stays under 1 just above the plasmon, is looked for only where the plasmon lies under 5 eV.", "At 633 nm, by axis, ε is 13 + 20i across c and 9.8 + 11i along c. Depending on the polarisation, it reflects 49% across c and 39% along c, a contrast of 10 points.", "The absorption of a small sphere of it in water has no strong, clear peak between 0.5 and 5 eV, but rises to 56 μm² per μm³ by 5 eV. The sphere's plasmon needs ε₁ near −3.5 and a small ε₂.", "From 3.07 eV to 3.52 eV, ε₁ is negative for one polarisation and positive for another, and that is the widest of several such stretches. But to count as hyperbolic it has to be larger in size than ε₂ in both, and no such range is 0.05 eV wide. Within that stretch it comes nearest at 3.17 eV, where ε is −2.7 + 23i across c and 2.0 + 18i along c."]}, "run_times": {"this_property": ["r²SCAN single point with independent-particle optics (9 atoms, 396 k-points, 122 bands, k·p interpolation between the k-points): 42 s on 4 vCPUs (AMD EPYC)."]}}